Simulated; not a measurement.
{"material": "ZnO with Mg on 16.7% of the cation sites, as a (0001) film at +1% biaxial strain", "series": ["ZnO with 8 Mg on cation sites, in a cell of 48 formula units, as a film: the strain changes", "ZnO with n Mg on cation sites, in a cell of 48 formula units, as a film at +1% strain: the number n changes"], "method": "Plane-wave PAW DFT in our DFT code, with static nuclei, in a neutral periodic cell of 48 formula units, Zn40Mg8O48. Structures were searched with the learned potential PET-MAD, which also proposed the steps, and relaxed on r²SCAN+rVV10's forces at the k-point (¼, ¼, ¼). Values in r²SCAN, PBEsol and LDA are each relaxed again in that functional, on its own lattice, and HSE06's are single points on the r²SCAN+rVV10 structures. Energies, gaps and charges are taken on four k-points that include Γ, after a search for lower electronic states, which also tries spin in the main method, and in the others if the gap is narrow. A gap is between the last filled and the first empty level there, a defect's included. The smooth cutoff is centred at 570 eV, or 510 eV in HSE06. The film is a bulk cell with no surfaces, whose plane is held at this strain from the same composition's stress-free wurtzite phase (positive is tensile). Its height is free. The cations are in one fixed quasi-random arrangement. Coordinations are Hoppe's effective ones, with their weighted bond lengths. The dopants' and vacancies' sites aren't searched again in the reversed state, so it can differ in energy. Uniform reversal is a climbing elastic band on which the columns of atoms along c are held in step. The atoms are otherwise free. A barrier is its top over the starting state. That top wasn't tested for a second unstable direction, so a lower way may lie beside it. The polarisation is half the charge that a reversal moves along c, by Berry phases. Those phases, and the images' and the reversed state's energies, are at (¼, ¼, ¼). The steepest slope is the field along c at which the band's own path would run downhill throughout. Nothing is relaxed in a field, so it only estimates the intrinsic coercive field. Real films switch by nuclei and moving walls, at lower fields. The free path holds no atoms, and its barrier depends on the cell's size. It was searched with PET-MAD, on which its way between the saddles rests. The other methods have only the saddle that is highest in the main one.", "known_errors": ["The checks against measurements give mean differences, for r²SCAN+rVV10 unless another method is named. Our marks were set beforehand. A value's is in brackets, and changes between compositions or stresses have to be within 50% of their size, with 80% going the right way.", "The polarisation, against the remanent one of AlScN, AlBN, AlYN, AlGdN, GaScN and ZnMgO films: 7% off on 15 values (mark 10%); the changes are 37% off; 6 of 6 go the right way. This met our marks.", "The steepest slope of a uniform reversal's energy against its polarisation, in stress-free cells, against alloy films' coercive fields: 4.0 times as large on 9 values (mark 50%). This missed our marks. In clamped AlScN it's 6 times. Films switch by nuclei and moving walls.", "That slope's relative changes, against those of coercive fields: the changes are 39% off; 12 of 14 go the right way. This met our marks.", "Barriers have no measured values. Other dopants weren't checked, nor the effects of vacancies.", "VASP's r²SCAN+rVV10 differs by 1% on 6 barriers (of 228 meV per formula unit on average).", "In undoped crystals, on 24 barriers (of 409 meV per formula unit on average), the differences from the RPA are 3% for r²SCAN+rVV10, 4% for r²SCAN, 8% for PBEsol, 4% for LDA and 2% for HSE06.", "The free path is searched twice, the second time harder, and the lower sound one is kept. ", "Our DFT code warns that the Berry phases' mesh is coarse, but 2×2×4 k-points changed 7 polarisations by 0.2% at most.", "Another quasi-random arrangement of the dopants changed 12 uniform barriers by 4% on average, and 19 meV per formula unit at most."], "starting_state": {"r²SCAN+rVV10": {"a_A": 3.264, "c_A": 5.122, "c_over_a": 1.569, "mean_u": 0.3868, "least_and_most_buckling_of_a_column_A": [0.58, 0.59], "volume_per_cation_site_A3": 23.63, "by_element": {"Zn": {"coordination": 4.0, "bond_A": 1.975, "bader_charge_e": 1.28}, "Mg": {"coordination": 4.0, "bond_A": 1.967, "bader_charge_e": 1.74}, "O": {"coordination": 4.0, "bond_A": 1.974, "bader_charge_e": -1.36}}, "mean_stress_in_the_plane_GPa": 2.1}, "gap_eV": {"r²SCAN+rVV10": 1.63, "HSE06": 2.96}}, "uniform_reversal": {"by the layered hexagonal structure": {"motion": "Each buckled layer flattens, and buckles the other way.", "barrier_meV_per_formula_unit": {"r²SCAN+rVV10": 172.3, "r²SCAN": 175.5, "PBEsol": 173.6, "LDA": 185.6, "HSE06": 210.1}, "polarisation_uC_per_cm2": {"r²SCAN+rVV10": 79.6, "r²SCAN": 79.1, "PBEsol": 80.0, "LDA": 82.1}, "steepest_slope_as_a_field_there_and_back_MV_per_cm": {"r²SCAN+rVV10": [20.9, 20.9], "r²SCAN": [20.9, 21.0], "PBEsol": [20.7, 20.7], "LDA": [22.3, 22.3]}, "reversed_state's_energy_meV_per_formula_unit": {"r²SCAN+rVV10": -0.1, "r²SCAN": -0.1, "PBEsol": -0.1, "LDA": -0.1}, "r²SCAN+rVV10": {"anions'_mean_travel_against_the_cations_A": 1.16, "effective_charge_of_an_anion_over_that_travel_e": -2.02, "images": {"charge_switched_uC_per_cm2": [0.0, 5.8, 14.3, 26.7, 42.5, 60.3, 79.6, 99.1, 117.0, 132.9, 145.0, 153.5, 159.2], "energy_meV_per_formula_unit": [0.0, 8.3, 31.7, 68.9, 115.3, 155.8, 172.6, 155.5, 114.4, 68.1, 31.3, 8.1, -0.1], "largest_force_left_eV_per_A": 0.03}}, "top": {"r²SCAN+rVV10": {"a_A": 3.264, "c_A": 4.69, "c_over_a": 1.437, "mean_u": 0.5, "least_and_most_buckling_of_a_column_A": [0.0, 0.0], "volume_per_cation_site_A3": 21.63, "by_element": {"Zn": {"coordination": 3.4, "bond_A": 1.905, "bader_charge_e": 1.3}, "Mg": {"coordination": 4.1, "bond_A": 1.941, "bader_charge_e": 1.74}, "O": {"coordination": 3.5, "bond_A": 1.911, "bader_charge_e": -1.37}}, "mean_stress_in_the_plane_GPa": -16.5}, "gap_eV": {"r²SCAN+rVV10": 1.91, "HSE06": 3.31}}}}, "lowest_free_path_found": {"search": "PET-MAD relaxed 10 paths, towards 1 reversed state. The one that was kept, by its r²SCAN+rVV10 top, began as the route by the layered hexagonal structure, taken by single columns. It has 20 high summits in PET-MAD, of which r²SCAN+rVV10 refined 3.", "barrier_meV_per_formula_unit": {"r²SCAN+rVV10": 60.0, "r²SCAN": 55.5, "PBEsol": 53.6, "LDA": 59.9, "HSE06": 53.1}, "r²SCAN+rVV10": {"barrier_eV_per_cell": 2.88, "barrier_over_the_lowest_uniform_one": 0.35, "columns_at_the_top": {"under a fifth of the way": 10, "on their way": 1, "over four fifths of the way": 13}}, "top": {"r²SCAN+rVV10": {"a_A": 3.264, "c_A": 5.18, "c_over_a": 1.587, "mean_u": 0.5161, "least_and_most_buckling_of_a_column_A": [-0.62, 0.61], "volume_per_cation_site_A3": 23.9, "by_element": {"Zn": {"coordination": 3.9, "bond_A": 1.966, "bader_charge_e": 1.29}, "Mg": {"coordination": 4.0, "bond_A": 1.961, "bader_charge_e": 1.74}, "O": {"coordination": 3.9, "bond_A": 1.965, "bader_charge_e": -1.36}}, "mean_stress_in_the_plane_GPa": 0.3}, "gap_eV": {"r²SCAN+rVV10": 1.63, "HSE06": 2.97}}}, "changes": {"from": "ZnO with Mg on 16.7% of the cation sites, as a (0001) film at 0% biaxial strain", "the barrier to uniform reversal by the layered hexagonal structure, in meV per formula unit": {"r²SCAN+rVV10": -53.3, "r²SCAN": -50.1, "PBEsol": -47.8, "LDA": -53.5, "HSE06": -50.5, "methods_agree_on_the_sign": "yes"}, "the barrier on the lowest free path found, in meV per formula unit": {"r²SCAN+rVV10": -4.1, "r²SCAN": -3.2, "PBEsol": -3.5, "LDA": -4.5, "HSE06": -1.4, "methods_agree_on_the_sign": "too close to tell"}, "the polarisation that reverses by the layered hexagonal structure, in μC/cm²": {"r²SCAN+rVV10": -4.5, "r²SCAN": -4.5, "PBEsol": -4.2, "LDA": -4.5, "methods_agree_on_the_sign": "yes"}}, "r²SCAN+rVV10_structure_at_the_top_by_the_layered_hexagonal_structure": {"cell_A": [[9.792, 0.0, 0.0], [0.0, 11.307, 0.0], [0.0, 0.0, 9.38]], "fractional_positions": {"Zn": "0.9999 0.0001 0.9713; 0.1668 0.2494 0.9718; 0.9998 0.1669 0.2215; 0.1679 0.4171 0.2249; 0.9993 0.0000 0.4719; 0.1664 0.2500 0.4721; 0.9992 0.1681 0.7217; 0.1684 0.4168 0.7200; 0.0010 0.4994 0.9739; 0.1659 0.7510 0.9715; 0.0004 0.6673 0.2214; 0.1665 0.9166 0.2240; 0.9999 0.4992 0.4703; 0.1650 0.7508 0.4723; 0.0001 0.6664 0.7223; 0.1655 0.9171 0.7195; 0.3334 0.0001 0.9718; 0.5001 0.2504 0.9687; 0.3333 0.1668 0.2239; 0.5003 0.4163 0.2229; 0.5004 0.2501 0.4739; 0.3336 0.1657 0.7199; 0.3336 0.4987 0.9704; 0.4996 0.7504 0.9746; 0.4997 0.9162 0.2214; 0.5003 0.7509 0.4693; 0.5005 0.9160 0.7216; 0.8327 0.2505 0.9733; 0.6666 0.1660 0.2187; 0.6672 0.9995 0.4716; 0.8327 0.2500 0.4688; 0.6668 0.1661 0.7236; 0.8333 0.4179 0.7216; 0.6665 0.5001 0.9743; 0.8340 0.7496 0.9731; 0.8338 0.9165 0.2191; 0.6666 0.4997 0.4689; 0.8332 0.7499 0.4697; 0.6665 0.6670 0.7218; 0.8337 0.9161 0.7239", "Mg": "0.3336 0.0001 0.4716; 0.5008 0.4165 0.7195; 0.3325 0.6665 0.2244; 0.3338 0.4992 0.4755; 0.3326 0.6675 0.7202; 0.6665 0.9997 0.9709; 0.8332 0.4165 0.2212; 0.6659 0.6671 0.2214", "O": "0.0001 0.0006 0.2214; 0.1663 0.2502 0.2171; 0.0000 0.1668 0.4749; 0.1656 0.4159 0.4718; 0.9994 0.0009 0.7218; 0.1675 0.2499 0.7269; 0.9989 0.1671 0.9683; 0.1686 0.4168 0.9731; 0.0015 0.5010 0.2200; 0.1668 0.7501 0.2173; 0.9999 0.6658 0.4769; 0.1652 0.9165 0.4709; 0.9998 0.4985 0.7242; 0.1668 0.7508 0.7265; 0.9998 0.6661 0.9667; 0.1680 0.9182 0.9727; 0.3338 0.0000 0.2403; 0.5001 0.2510 0.2191; 0.3333 0.1683 0.4693; 0.5023 0.4160 0.4904; 0.3332 0.9993 0.7031; 0.5000 0.2484 0.7234; 0.3339 0.1652 0.9745; 0.4990 0.4177 0.9519; 0.3358 0.4996 0.2401; 0.4977 0.7504 0.2202; 0.3326 0.6681 0.4716; 0.5027 0.9171 0.4746; 0.3332 0.5017 0.7058; 0.5007 0.7486 0.7237; 0.3329 0.6644 0.9730; 0.4973 0.9167 0.9684; 0.6662 0.9991 0.2030; 0.8332 0.2486 0.2248; 0.6662 0.1647 0.4705; 0.8330 0.4170 0.4544; 0.6672 0.9997 0.7395; 0.8321 0.2524 0.7174; 0.6668 0.1678 0.9718; 0.8336 0.4167 0.9884; 0.6643 0.4991 0.2186; 0.8345 0.7503 0.2251; 0.6660 0.6662 0.4550; 0.8321 0.9172 0.4724; 0.6693 0.5017 0.7245; 0.8320 0.7493 0.7177; 0.6668 0.6673 0.9882; 0.8345 0.9155 0.9706"}}, "run_times": ["one route's r²SCAN+rVV10 relaxations and elastic bands in our DFT code, with starts and steps from PET-MAD (96 atoms): 602 s on 8 vCPUs (Intel Xeon).", "a search for paths with PET-MAD, and its r²SCAN+rVV10 saddles in our DFT code, 2 runs (96 atoms): 3,419 to 4,386 s each on 16 vCPUs (Intel Xeon).", "r²SCAN+rVV10 single points in our DFT code, with a search for lower electronic states and Bader charges (96 atoms): 347 s on 8 vCPUs (AMD EPYC).", "the phases, bands and saddle relaxed again in r²SCAN, in our DFT code, with steps from PET-MAD (96 atoms): 784 s on 8 vCPUs (Intel Xeon).", "r²SCAN single points in our DFT code, with a search for lower electronic states (96 atoms): 138 s on 8 vCPUs (Intel Xeon).", "the phases, bands and saddle relaxed again in PBEsol, in our DFT code, with steps from PET-MAD (96 atoms): 650 s on 8 vCPUs (Intel Xeon).", "PBEsol single points in our DFT code, with a search for lower electronic states (96 atoms): 116 s on 8 vCPUs (Intel Xeon).", "the phases, bands and saddle relaxed again in LDA, in our DFT code, with steps from PET-MAD (96 atoms): 762 s on 8 vCPUs (Intel Xeon).", "LDA single points in our DFT code, with a search for lower electronic states (96 atoms): 104 s on 8 vCPUs (Intel Xeon).", "HSE06 single points in our DFT code, with a search for lower electronic states (96 atoms): 2,335 s on 16 vCPUs (Intel Xeon).", "r²SCAN+rVV10 single points in our DFT code, with a search for lower electronic states and Berry phases (96 atoms): 82 s on 16 vCPUs (AMD EPYC).", "r²SCAN single points in our DFT code, with a search for lower electronic states and Berry phases (96 atoms): 625 s on 8 vCPUs (Intel Xeon).", "PBEsol single points in our DFT code, with a search for lower electronic states and Berry phases (96 atoms): 196 s on 8 vCPUs (Intel Xeon).", "LDA single points in our DFT code, with a search for lower electronic states and Berry phases (96 atoms): 131 s on 8 vCPUs (AMD EPYC)."]}